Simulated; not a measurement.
{"formula": "CrSb2", "space_group": "Pnnm", "property": "sound speeds, the Debye temperature, and rough estimates of the thermal conductivity", "method": {"name": "Christoffel's equation for sound, starting from the crystal as relaxed in rVV10", "program": "VASP 6.6.1", "in_general": "The elastic constants, from strained cells in the ground state's own method, give the speeds and the Debye temperature. Cahill's model gives the conductivity of a glass, and Slack's formula a rough one for the crystal, with no scattering calculated and the anharmonicity guessed from Poisson's ratio. In our test on 51 measured crystals, with r²SCAN's elastic constants, Slack's was typically off by a factor of 2.6, either way. The ground state's own program gives the stresses. Our own scripts fit the elastic constants to them, and apply the published formulas."}, "caution": "Some of these results are doubtful; see the notes after them.", "values": {"longitudinal_sound_speed_of_a_polycrystal_in_km/s": null, "shear_sound_speed_of_a_polycrystal_in_km/s": null, "Debye_mean_of_the_sound_speeds_in_km/s": null, "highest_sound_speed_in_any_direction_in_km/s": null, "lowest_sound_speed_in_any_direction_in_km/s": null, "acoustic_impedance_of_a_polycrystal_in_MRayl": null, "Debye_temperature_from_the_elastic_constants_in_K": null, "least_lattice_thermal_conductivity_at_300_K_by_Cahill's_model_in_W/(m_K)": null, "lattice_thermal_conductivity_at_300_K_by_Slack's_formula_in_W/(m_K)": null}, "structure": {"cell": {"a": 6.066, "b": 6.967, "c": 3.374}, "sites": [["Cr", "2a", 0, 0, 0], ["Sb", "4g", 0.183, 0.3632, 0]], "relaxed_in": "rVV10", "starting_structure": "a measured one from the Crystallography Open Database"}, "notes_on_the_results": {"notes": ["Sound, from the elastic constants by VASP's rVV10: not settled, since a strained cell's calculation failed."]}, "run_times": {"this_calculation": ["The learned potential PET-OMat, finite-difference Hessian to precondition DFT's relaxation, 7 runs (12 atoms): 9 to 12 s each on 4 vCPUs (Intel Xeon), summing to 69 s.", "VASP, rVV10 relaxation in a fixed cell for the elastic constants, 6 runs (12 atoms, 504 k-points, spin-polarised): from 51 min (3 steps) to 5.9 h (6 steps) on 16 vCPUs, summing to 15 h.", "VASP, rVV10 relaxation in a fixed cell for the elastic constants, unfinished (12 atoms, 504 k-points, spin-polarised): 8.3 h on 16 vCPUs (AMD EPYC).", "Together these used 378 vCPU-hours."]}}